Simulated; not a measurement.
{"formula": "CuMnCr4Se8", "space_group": "F-43m", "property": "lattice thermal conductivity", "of": {"temperature_K": 300}, "method": {"name": "the phonons' Boltzmann equation with three-phonon, four-phonon and isotope scattering but none by electrons or spins, and wave-like tunnelling between branches, on forces from r²SCAN", "program": "The DFT code, phono3py 4.13 and FourPhonon 1.3, with our own scripts for the force constants", "known_error": "In our test on six metals, against the lattice's part in published calculations that have the electrons' scattering, three came within 15% and three were about 2 to 4 times too high, and four carbides and nitrides that we checked for their high values were 4 to 9 times too high."}, "notes": ["The crystal is taken as perfectly ordered, and any mixing of its elements on one kind of site, as in a solid solution, would usually lower the conductivity, and greatly if their masses differ widely.", "The conductivity is a mean over directions, for the perfect lattice as it is at 0 K, whether or not that survives to this temperature.", "The force constants were fitted to the forces in 56 randomly displaced supercells, without the long-range forces of Born charges, which need a gap.", "The forces are those of the ferromagnetic state that was calculated, at 0 K. Heat that the spins carry is left out, and so is their scattering of phonons. That scattering would lower the lattice's part, above all where the spins are disordered.", "In r²SCAN the crystal has no gap, or one of under 0.1 eV. Heat that electrons carry, which is most of a good metal's, is left out, and so is their scattering of phonons. In our test, InAs, InSb and black phosphorus, whose calculated gaps are under 0.1 eV, came within 13% of their measured conductivities. Cu, TiC and θ-TaN came within 15% of the lattice's part in published calculations that have that scattering, but W was 4 times as high. Al was about 2 to 3.5 times as high as published even without it. TiN, HfN, TaC and NbC, which were checked for their high values, were 4 to 9 times as high as published lattice parts.", "The strongest bonds set the cubic forces' share, which says little of a loosely held atom.", "The carriers' medians are weighted by the heat that each mode carries, and that of the free path needn't be the product of the other two. These medians follow whichever modes still carry the heat, so more scattering can raise them.", "Branches are counted from the lowest at each wavevector.", "The phonons' mesh has 729 wavevectors, and a listed mode's share of the heat is that of all its equivalent wavevectors together. The modes nearest Γ also stand for the longer waves that the mesh misses, so their shares, and those of the lowest frequencies, depend on the mesh.", "Tunnelling between branches is in the conductivity, and is left out of the shares of the heat and of the medians.", "An element's sites are numbered in the order in which the structure lists them.", "The heat capacity and the diffusivity too are the vibrations' alone.", "The supercells' electrons are smeared by 0.2 eV, which weakens any anomaly that comes from the Fermi surface.", "Wavevectors q are in the reciprocal axes of the conventional cell.", "The remaining notes are on the crystal's structure and ground state.", "Without a U, r²SCAN can turn an insulating sulfide or selenide with moments into a metal, as r²SCAN did GaV₄S₈ in our tests, though most such metals had no gap in HSE06 either.", "r²SCAN can give a metal moments that are too large, or that the real one lacks, and can choose the wrong order."], "caution": "Some of these results are doubtful; see the notes after them.", "values": {"conductivity_W_per_m_K": 9.4, "isotopically_pure_conductivity_W_per_m_K": 9.6, "conductivity_in_100_nm_grains_W_per_m_K": 4.4, "frequency_below_which_heat_is_carried_in_100_nm_grains_cm-1": {"50%": 57, "90%": 120}, "percent_of_heat_by_the_lowest_three_branches_in_100_nm_grains": 73, "lattice_thermal_diffusivity_mm2_per_s": 5.0, "isochoric_heat_capacity_MJ_per_m3_K": 1.87, "heat_carriers": {"median_free_path_nm": 120, "median_speed_km_per_s": 2.2, "median_lifetime_ps": 34, "percent_of_heat_capacity_that_carries_half_the_heat": 0.81}, "frequency_below_which_heat_is_carried_cm-1": {"50%": 42, "90%": 91}, "percent_of_heat_by_frequency_cm-1": {"0 to 20": 17, "20 to 40": 31, "40 to 60": 26, "60 to 80": 13, "80 to 100": 5, "100 to 120": 3, "over 120": 5}, "percent_of_heat_by_branch": {"1": 28, "2": 36, "3": 23, "4": 2, "5": 2, "6": 1, "7 to 42": 9}, "modes_that_carry_the_most_heat": [{"branch": 3, "at": "q = (1/9, 1/9, 1/9)", "equivalent_wavevectors": 8, "frequency_cm-1": 28, "speed_km_per_s": 4.6, "lifetime_ps": 100, "percent_of_heat": 6.4}, {"branch": 1, "at": "q = (1/9, 1/9, 1/9)", "equivalent_wavevectors": 8, "frequency_cm-1": 13, "speed_km_per_s": 2.2, "lifetime_ps": 300, "percent_of_heat": 4.3}, {"branch": 2, "at": "q = (1/9, 1/9, 1/9)", "equivalent_wavevectors": 8, "frequency_cm-1": 13, "speed_km_per_s": 2.2, "lifetime_ps": 300, "percent_of_heat": 4.3}, {"branch": 2, "at": "q = (2/9, 0, 0)", "equivalent_wavevectors": 6, "frequency_cm-1": 17, "speed_km_per_s": 2.3, "lifetime_ps": 360, "percent_of_heat": 4.2}, {"branch": 1, "at": "q = (2/9, 0, 0)", "equivalent_wavevectors": 6, "frequency_cm-1": 17, "speed_km_per_s": 2.3, "lifetime_ps": 360, "percent_of_heat": 4.2}, {"branch": 2, "at": "q = (1/3, 1/9, 1/9)", "equivalent_wavevectors": 24, "frequency_cm-1": 27, "speed_km_per_s": 2.2, "lifetime_ps": 140, "percent_of_heat": 4.2}, {"branch": 3, "at": "q = (1/3, 1/9, 1/9)", "equivalent_wavevectors": 24, "frequency_cm-1": 52, "speed_km_per_s": 4.1, "lifetime_ps": 34, "percent_of_heat": 3.8}, {"branch": 1, "at": "q = (1/3, 1/9, 1/9)", "equivalent_wavevectors": 24, "frequency_cm-1": 27, "speed_km_per_s": 2.3, "lifetime_ps": 87, "percent_of_heat": 3.1}], "heat_capacity_weighted_anharmonic_linewidth_percent_of_frequency": 0.7, "cubic_forces_at_classical_thermal_displacements_percent_of_harmonic": 19, "four_phonon_percent_of_heat_carrying_phonons_scattering": 6, "tunnelling_percent_of_conductivity": 2}, "structure": {"cell": {"a": 10.514}, "sites": [["Cu", "4a", 0, 0, 0], ["Mn", "4c", 0.25, 0.25, 0.25], ["Cr", "16e", 0.6271, 0.6271, 0.6271], ["Se", "16e", 0.3851, 0.3851, 0.3851], ["Se", "16e", 0.8675, 0.8675, 0.8675]], "relaxed_in": "r²SCAN", "starting_structure": "a guess, made by putting other elements into another crystal's structure, and relaxing or resizing it with learned potentials"}, "ground_state": {"method": "r²SCAN", "program": "dft", "energy_above_hull_meV_per_atom": 1, "magnetic_order": "ferromagnetic"}, "notes_on_the_results": {"notes": ["Its phonons live so long that scattering by electrons, which is left out, may well dominate. So the conductivity may be several times too high, and fall too fast with temperature.", "The conductivity would be 7% higher without four-phonon scattering, and 1% lower in the relaxation-time approximation.", "Our own correction for the longest sound waves, which phono3py's mesh samples poorly, gives 13% of the conductivity.", "The grains' walls are taken to scatter every phonon. The conductivity in grains includes 0.19 W/(m K) of tunnelling, which was calculated again with the walls' scattering added to the modes' widths.", "By the fitted force constants, the lowest optical mode at Γ is 95 cm⁻¹, with 73% of its kinetic energy on Se (39% on Se1 and 34% on Se2) and 27% on Cr; and the lowest mode of the waves that double the cell, at L, is 50 cm⁻¹, moving the atoms mostly across the wavevector, with 69% of its kinetic energy on Se (36% on Se1 and 33% on Se2) and 23% on Cr. A mode can be low because its atoms are heavy, so these shares needn't show which atom is held most loosely.", "A separate calculation of its harmonic spectrum, by frozen waves, found no imaginary mode at its own wavevectors.", "The remaining notes are on the crystal's structure and ground state.", "The Mn ions lie on a symmetry axis and, by a rough count from the net moment, may have their d level partly filled, and no run started from a Jahn–Teller distortion that alternates from ion to ion. So r²SCAN could have missed a gap that needs such a distortion, or an order of the orbitals or charges.", "The ground state's Fermi level lies about 0.5 eV below a gap of about 0.5 eV, with 1 hole between them for every 14 atoms."]}, "run_times": {"this_property": ["Drawing of randomly displaced supercells: 1 s on 4 vCPUs (AMD EPYC).", "r²SCAN single point, 60 runs (spin-polarised): from 61 s (56 atoms, 32 k-points) to 3.6 min (70 atoms, 30 k-points) on 16 vCPUs (AMD EPYC), summing to 1.9 h.", "phono3py and FourPhonon, phonon Boltzmann transport with three-phonon scattering and randomly sampled four-phonon processes, after a fit of force constants to given forces (14 atoms, 729 three-phonon q-points): 2.0 min on 16 vCPUs (AMD EPYC).", "Together these used 31 vCPU-hours."]}}